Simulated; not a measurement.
{"formula": "WMoSe4", "space_group": "P-6m2", "property": "band gap's change with temperature", "method": {"name": "the non-adiabatic theory of Allen, Heine and Cardona, with r²SCAN's electrons and harmonic phonons from displaced atoms in a supercell", "program": "VASP 6.6.1, with our DFT code for the Born charges, the electronic permittivity and the expansion's effect on the gap; UPET 0.3.1 for the learned potentials; phonopy 4.13.0 to test the phonons; and our own scripts for the force constants, the longest polar waves, Fröhlich's estimate and the expansion", "known_error": "In our tests on tetrahedral group IV, III–V and II–VI semiconductors, 12 slopes near 300 K were typically 12% off measurement, mostly too gentle, and 15 zero-point shifts 40% off (most against the values in Miglio et al., arXiv:2011.12765), mostly too large in size, but other crystals may err far more: in LiH the method missed nearly all of the gap's measured fall from 0 to 300 K."}, "notes": ["Each shift, and each change of the cell, is from the static crystal, whose atoms are at rest. A band edge's shift is positive upward in energy. The edges' wave vectors are the ground state's, and a real or warm crystal may order its valleys otherwise. Excitons, spin–orbit coupling and the phonons' anharmonicity are left out.", "The thermal expansion is by the quasi-harmonic approximation to first order, in the learned potential PET-OMAD, on a structure that the potential relaxed and DFT didn't. Its strains are put on the cell that is given, and DFT gives their effect on the gap.", "That expansion may be far off, as the learned potential that gives it has no dispersion, which layers, chains and molecules need.", "The phonons were calculated in one supercell, of 54 atoms and with one wave vector for its electrons, and interpolated to a mesh of 22×22×6, with a correction for longer polar waves.", "With W, spin–orbit coupling can change an edge and its shift.", "The vibrations are calculated without rVV10, in the cell that was relaxed with it.", "In our tests on layered HfS₂ and MoSe₂, the gap's fall from 0 to 300 K at a fixed lattice was a fifth and a half of the measured one (PMC9502516 and PMC8978178), and the expansion made both misses larger.", "Fröhlich's binding, αħω, is what the field of the polar phonons alone would give a carrier at its band edge, and is only for comparison. Its mass is the square of the mean of √m over directions and over the edge's bands, a polar phonon's energy from the edge.", "A band edge's k is in the reciprocal vectors of the cell that is given."], "caution": "Some of these results are doubtful; see the notes after them.", "values": {"slope_at_300_K_meV_per_K": null, "zero_point_shift_meV": null, "shift_at_300_K_meV": null, "change_from_0_to_300_K_meV": null, "band_gap_at_300_K_in_r²SCAN+rVV10_eV": null, "by_vibrations_at_a_fixed_lattice": {"slope_at_300_K_meV_per_K": -0.21, "zero_point_shift_meV": -34, "shift_at_300_K_meV": -76}, "valence_edge_at_a_fixed_lattice": {"at": "Γ", "slope_at_300_K_meV_per_K": 0.01, "zero_point_shift_meV": 4, "shift_at_300_K_meV": 5}, "conduction_edge_at_a_fixed_lattice": {"at": "a point near k = (0.19, 0.18, 0)", "slope_at_300_K_meV_per_K": -0.2, "zero_point_shift_meV": -30, "shift_at_300_K_meV": -71}, "frohlich_coupling": {"hole": 0.026, "electron": 0.021}, "frohlich_binding_meV": {"hole": 1, "electron": 1}, "frohlich_mass_m_e": {"hole": 0.92, "electron": 0.62}, "mean_electronic_permittivity": 12.3, "mean_static_permittivity": 12.6, "mean_polar_phonon_meV": 34, "mean_phonon_meV": 24, "rms_displacement_along_one_axis_pm": {"Se": {"0 K": 3.6, "300 K": 7.5}, "Mo": {"0 K": 3.2, "300 K": 6.8}, "W": {"0 K": 2.8, "300 K": 6.6}}}, "structure": {"cell": {"a": 3.305, "c": 13.125}, "sites": [["W", "1a", 0, 0, 0], ["Mo", "1d", "1/3", "2/3", 0.5], ["Se", "2h", "1/3", "2/3", 0.1267], ["Se", "2i", "2/3", "1/3", 0.3737]], "relaxed_in": "r²SCAN+rVV10", "starting_structure": "a calculated one from the Open Quantum Materials Database"}, "ground_state": {"method": "r²SCAN+rVV10", "program": "our DFT code", "energy_above_hull_meV_per_atom": 3, "band_gap_eV": 1.03, "band_gap_with_spin_orbit_eV": 0.96, "magnetic_order": "none"}, "notes_on_the_results": {"notes": ["The expansion changes the volume by +0.18% at 0 K and +0.42% at 300 K, by which temperature it has changed a by +0.23% and c by −0.04%.", "That would move the gap by −2 meV at 0 K and −6 meV at 300 K, with a slope of −0.018 meV/K.", "With that expansion the gap's shifts at 0 and 300 K would be −36 and −82 meV, with a slope of −0.231 meV/K. Those totals are too unsure to be among the values, and the shifts at a fixed lattice aren't those of a real crystal.", "Halving that mesh moves the shifts at 0 and 300 K by 2 and 1 meV, and the slope by 0.01 meV/K.", "Another valley lies close to the conduction edge, and may shift differently.", "In VASP's runs for the vibrations, the gap between the wave vectors of the ground state's edges is 1.05 eV before any shift.", "The modes that slide and bend the layers are therefore rough, and so is the slope, which they feed.", "The remaining notes are on the crystal's structure and ground state.", "The crystal's relaxation began in space group Amm2 with 6 atoms in the primitive cell, and ended within 0.03 Å of the higher symmetry of space group P-6m2.", "At its size, the gap in r²SCAN+rVV10 is typically 20 to 40% too narrow, by our tests, and can be under half the real one."]}, "run_times": {"this_property": ["Our DFT code, r²SCAN single point (6 atoms, 200 k-points): 11 s on 4 vCPUs (AMD EPYC).", "Our DFT code, r²SCAN DFPT permittivity and Born charges with their ground state (6 atoms, 200 k-points, 200-point k-mesh for the density and further k-points of its own for the field's response): 37 s on 16 vCPUs (AMD EPYC).", "The learned potential PET-OMAD, relaxation, and quasi-harmonic phonons in supercells (6-atom unit cell): 61 s on 4 vCPUs (Intel Xeon).", "Our DFT code, r²SCAN+rVV10 single point, 4 runs (6 atoms, 363 k-points): 15 to 17 s each on 4 vCPUs (AMD EPYC), summing to 66 s.", "Our DFT code, r²SCAN+rVV10 single point with band energies, 8 runs (6 atoms, 96 k-points): from 8 s (bands at 1 k-point) to 13 s (bands at 52 k-points) on 4 vCPUs (AMD EPYC), summing to 79 s."]}}